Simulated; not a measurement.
{"formula": "Y3MgCu8", "space_group": "R3m", "property": "Bader charges", "method": {"name": "r²SCAN, with Bader's analysis of the density", "program": "our DFT code", "known_error": "In our tests on over 100 crystals, our DFT code's and VASP's mean charges of an element differed by 0.01 e in the median, and by about 0.3 e at most, in perchlorates, where our DFT code's match a calculation with all the electrons."}, "notes": ["A Bader charge is not an oxidation state: in a salt it's usually smaller, and in an alloy it also counts how the atoms share the space.", "Our own script averages the atoms' charges, and gives any maximum of the density on a bond between two like atoms of a non-metal or metalloid to those atoms.", "Electrons between the atoms, as in an electride, count as an atom's unless the density has a maximum there."], "values": {"mean_charges_e": {"Y": 1.51, "Mg": 1.49, "Cu": -0.75}, "mean_basin_volumes_Å3": {"Y": 15.6, "Mg": 6.7, "Cu": 17.5}}, "structure": {"cell": {"a": 5.144, "c": 25.335}, "sites": [["Y", "3a", 0, 0, 0], ["Y", "3a", 0, 0, 0.1258], ["Y", "3a", 0, 0, 0.5113], ["Mg", "3a", 0, 0, 0.6339], ["Cu", "3a", 0, 0, 0.3165], ["Cu", "3a", 0, 0, 0.8186], ["Cu", "9b", 0.1672, 0.8328, 0.4], ["Cu", "9b", 0.1699, 0.8301, 0.9017]], "relaxed_in": "r²SCAN", "starting_structure": "a calculated one from the Alexandria database"}, "ground_state": {"method": "r²SCAN", "program": "our DFT code", "energy_above_hull_meV_per_atom": 62, "magnetic_order": "none"}, "run_times": {"this_property": ["Our DFT code, r²SCAN single point with Bader charges (12 atoms, 500 k-points): 3.0 min on 4 vCPUs (Intel Xeon)."]}}